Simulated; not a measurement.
{"material": "amorphous Ta₂O₅", "defect": "interstitial Br", "method": "These results are calculated by density functional theory, in the hybrid HSE06 unless a key names another functional. The film is modelled by 6 periodic cells, with no surface, which were chosen from 8 for a low energy and a wide gap. First the learned potential PET-MAD-S 1.6 quenched them from the melt at about 70 K/ps, with springs to keep hot anions from pairing. r²SCAN then aged each by keeping whichever of over 100 local disturbances lowered it, and r²SCAN+rVV10 relaxed it to zero stress. Plain r²SCAN then relaxed its atoms once more. Each site is a random hollow of a cell. The film only relaxes about the defect, and isn't melted or annealed with it, so an impurity that was there during growth may be bonded otherwise. The search can move the defect by a bond or more, and to another place at each charge. Our plane-wave PAW DFT code relaxed each charge at fixed volume and spin, first in r²SCAN (500 eV) from distorted starts and from the neighbouring charges' structures, and then in HSE06 (450 eV) from the best of those, at Γ. Spin–orbit coupling and zero-point motion are left out. Charged cells have Kumagai and Oba's correction, and vertical levels that of Gake et al., both in our own code, with the film's dielectric constants from perturbation theory in r²SCAN, at Γ in one to three of its cells.", "known_error": "In our tests, mostly on vacancies, H and main-group guests in oxides and nitrides, a site's thermodynamic level in HSE06 moved by 0.05 eV in VASP at the same structures (root mean square), by 0.2 in a cell four times as large, and by 0.2 with 60% more starts, which moved a mean of six sites by 0.1. Most hardly moved, and a few by 1 eV or more. Those starts moved HSE06's vertical levels by 0.4 eV, and formation energies in both HSE06 and r²SCAN by 0.2, apart from two sites in Si₃N₄. Where we compared them, HSE06's gaps of such cells lay from about 1.5 eV under measured ones (SiO₂ and AlN) to about 1 over (Nb₂O₅), so whether a level near an edge is in a real film's gap isn't settled.", "check_against_measurements": "In HSE06, eleven vertical levels in amorphous oxides were 0.9 eV from measured absorption, photoemission and detrapping energies (root mean square), which misses our bar of 0.6, though an absorption also has the attraction that these leave out. The error in a change was 1.2 eV, against 2.1 for predicting none. HSE06's thermodynamic levels in two silicate glasses failed against redox potentials in melts: under 80% of pairs were in order, and changes were worse than predicting none. A melt compensates each charge and these cells don't, and the errors follow the defect's charge, by about 1 eV for each unit.", "definitions": "A level is the Fermi level at which two relaxed charges are equal in energy, whatever barrier lies between them. A vertical level keeps the atoms of its first charge, and has no attraction between electron and hole. Each method's edges are its own highest filled and lowest empty levels of the same cell with nothing added. They can be tail states, and they and the film's own traps can lie on the miscoordinated atoms that a fast quench leaves. U is the level at which a charge gains an electron less that at which it loses one. It is given only at sites where every carrier is on or beside the defect, so its mean needn't be the difference of the mean levels. A carrier counts as spread if under about half of it lies in a sphere of 15 atoms' volume. So small a cell can't hold a shallow, hydrogen-like state. A state with no unpaired electron is spin-restricted. Each method has its own state of each charge, which is the lowest that it found, except that one with a spread carrier has to be 0.7 eV lower to count, and one with a carrier trapped elsewhere 0.5 eV. Charges that weren't tried can be lower, as the film itself can trap further carriers. A bond is any contact within 0.45 Å of the covalent radii's sum that no third atom bridges at over 80°. Formation energies have the Fermi level at the method's own valence edge, and exchange atoms with solid Br₂. They leave out what the glass itself gained, where undoing the defect shows a gain.", "charges_tried": ["+1", "0", "−1"], "sites": 6, "levels": [{"charges": "+1/0", "above_valence_edge_in_hse06_ev": {"mean": 2.8, "standard_deviation": 0.46, "sites": 6}, "below_conduction_edge_in_hse06_ev": {"mean": 2.08, "standard_deviation": 0.41, "sites": 6}, "above_valence_edge_by_site_in_hse06_ev": [2.47, 3.29, 2.42, 3.38, 2.35, 2.89], "above_valence_edge_in_r2scan_ev": {"mean": 1.9, "standard_deviation": 0.44, "sites": 6}}, {"charges": "0/−1", "above_valence_edge_in_hse06_ev": {"mean": 1.98, "standard_deviation": 0.32, "sites": 6}, "below_conduction_edge_in_hse06_ev": {"mean": 2.9, "standard_deviation": 0.35, "sites": 6}, "above_valence_edge_by_site_in_hse06_ev": [2.11, 1.72, 1.74, 1.67, 2.21, 2.46], "above_valence_edge_in_r2scan_ev": {"mean": 1.2, "standard_deviation": 0.3, "sites": 6}}, {"charges": "+1/−1", "above_valence_edge_in_hse06_ev": {"mean": 2.39, "standard_deviation": 0.22, "sites": 6}, "below_conduction_edge_in_hse06_ev": {"mean": 2.49, "standard_deviation": 0.19, "sites": 6}, "above_valence_edge_by_site_in_hse06_ev": [2.29, 2.51, 2.08, 2.52, 2.28, 2.68], "above_valence_edge_in_r2scan_ev": {"mean": 1.55, "standard_deviation": 0.21, "sites": 6}}], "vertical_levels": [{"from_charge": "0", "to_charge": "+1", "above_valence_edge_in_hse06_ev": {"mean": 0.62, "standard_deviation": 0.45, "sites": 4}, "below_conduction_edge_in_hse06_ev": {"mean": 4.29, "standard_deviation": 0.4, "sites": 4}, "above_valence_edge_by_site_in_hse06_ev": [null, 0.71, null, 1.14, 0.04, 0.59], "notes_on_hse06": ["At 2 of the 6 sites there is no value, as a carrier lay away from the defect, the orbital nearest the gap wasn't the defect's, the changed state wasn't found on it, or a calculation failed. The mean leaves such sites out."]}, {"from_charge": "0", "to_charge": "−1", "above_valence_edge_in_hse06_ev": {"mean": 3.77, "standard_deviation": 0.31, "sites": 6}, "below_conduction_edge_in_hse06_ev": {"mean": 1.12, "standard_deviation": 0.25, "sites": 6}, "above_valence_edge_by_site_in_hse06_ev": [3.59, 3.89, 3.27, 4.11, 3.72, 4.02]}, {"from_charge": "−1", "to_charge": "0", "above_valence_edge_in_hse06_ev": {"mean": 0.56, "standard_deviation": 0.36, "sites": 6}, "below_conduction_edge_in_hse06_ev": {"mean": 4.32, "standard_deviation": 0.36, "sites": 6}, "above_valence_edge_by_site_in_hse06_ev": [0.69, 0.05, 0.33, 0.45, 1.09, 0.75]}], "u_by_charge_in_hse06_ev": {"0": {"mean": -0.82, "standard_deviation": 0.67, "sites": 6}}, "states_in_hse06": [{"charge": "+1", "sites_by_where_its_carriers_lie": {"on or beside the defect": 6}, "sites_where_it_is_the_lowest_of_the_charges_tried_somewhere_in_the_gap": 6, "sites_by_unpaired_electrons": {"0": 6}, "sites_with_a_new_bond_between_anions": {"Br–O": 6}, "bonds_of_the_added_Br": {"O": {"mean_number": 1.0, "mean_length_angstrom": 1.81}, "Ta": {"mean_number": 0.3, "mean_length_angstrom": 2.84}}, "formation_energy_in_r2scan_ev": {"mean": -0.26, "standard_deviation": 0.35, "sites": 6}}, {"charge": "0", "sites_by_where_its_carriers_lie": {"on or beside the defect": 6}, "sites_where_it_is_the_lowest_of_the_charges_tried_somewhere_in_the_gap": 0, "sites_by_unpaired_electrons": {"1": 6}, "sites_by_element_with_most_spin": {"Br": 6}, "spin_on_the_added_Br_where_the_state_has_unpaired_electrons": {"mean": 0.67, "standard_deviation": 0.12, "sites": 6}, "bonds_of_the_added_Br": {"Ta": {"mean_number": 1.0, "mean_length_angstrom": 2.88}, "O": {"mean_number": 0.2, "mean_length_angstrom": 2.27}}, "formation_energy_in_r2scan_ev": {"mean": 1.64, "standard_deviation": 0.57, "sites": 6}}, {"charge": "−1", "sites_where_it_is_the_lowest_of_the_charges_tried_somewhere_in_the_gap": 6, "sites_by_unpaired_electrons": {"0": 6}, "bonds_of_the_added_Br": {"Ta": {"mean_number": 1.8, "mean_length_angstrom": 2.73}}, "formation_energy_in_r2scan_ev": {"mean": 2.84, "standard_deviation": 0.38, "sites": 6}}], "film": {"cells": 6, "atoms_in_a_cell": {"O": 75, "Ta": 30}, "atoms_of_all_its_cells_by_number_of_bonds_in_r2scan": {"O": {"2": 305, "3": 144, "4": 1}, "Ta": {"4": 2, "5": 50, "6": 109, "7": 18, "8": 1}}, "density_in_r2scan_rvv10_g_per_cm3": 7.66, "static_dielectric_constant_in_r2scan": 22.49, "electronic_dielectric_constant_in_r2scan": 4.44, "gap_in_hse06_ev": 4.88, "gap_in_r2scan_ev": 3.78, "cells_found_to_trap_one_hole_stably_with_nothing_added_in_hse06": "6 of 6", "level_of_that_hole_above_valence_edge_in_hse06_ev": {"mean": 1.01, "standard_deviation": 0.08, "sites": 6}, "cells_found_to_trap_one_electron_stably_with_nothing_added_in_hse06": "6 of 6", "level_of_that_electron_above_valence_edge_in_hse06_ev": {"mean": 4.6, "standard_deviation": 0.14, "sites": 6}}, "run_times": ["a batch of r²SCAN relaxations in our DFT code, 101 runs (105 to 106 atoms): 13 to 707 s each on 16 vCPUs (AMD EPYC, Intel Xeon).", "a batch of HSE06 relaxations in our DFT code, 31 runs (105 to 106 atoms): 37 to 327 s each on 16 vCPUs (AMD EPYC).", "a batch of HSE06 single points in our DFT code, 6 runs (106 atoms): 161 to 381 s each on 16 vCPUs (AMD EPYC)."]}